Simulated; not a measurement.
{"formula": "La2Pd4InP3", "space_group": "P-4m2", "property": "relaxed structure and formation energy", "method": {"name": "r²SCAN", "program": "dft", "known_error": "On compounds other than oxides and halides in our tests, it missed measured formation enthalpies by 0.06 eV per atom and volumes by 1.6% on average. Its competing phases and elements may have used any of our builds. Put on one zero, their energies agreed within 0.13 meV per atom in nine of ten, but about one magnetic run in fifty ended in another state."}, "notes": ["A learned potential took the relaxation's first steps, and DFT finished it. No distortion of lower symmetry was looked for, except any that an order of spins or orbitals brings, so the crystal may be unstable against one.", "The hull is built from a list of measured and predicted phases of these elements, in the same method. Most of those were relaxed by a learned potential and then loosely by DFT, which in a few left the potential's cell as it was.", "In our tests the cohesive energies of 22 transition metals missed by 0.4 eV per atom on average, and a compound carries its elements' errors in proportion.", "The states at the Fermi level are averaged over about 0.1 eV.", "A label such as Pd1 counts that element's sites, in the structure's order.", "Our list of phases has no other structure of this formula, so none was compared."], "values": {"formation_energy_eV_per_atom": -0.993, "energy_above_hull_meV_per_atom": 118, "cohesive_energy_eV_per_atom": 4.68, "band_gap_eV": 0.0, "states_at_fermi_level_per_eV_per_atom": 0.3, "unenhanced_sommerfeld_coefficient_mJ_per_K2_per_mol_of_atoms": 0.7, "density_g_per_cm3": 7.97, "volume_Å3_per_atom": 19.0, "magnetic_order": "none", "dimensions_of_bonding": 3, "is_polar": false, "nearest_neighbours_Å": {"Pd–P": 2.37, "Pd–In": 2.67, "La–P": 3.16}, "neighbours": {"La": "6 P (4 at 3.16 and 2 at 3.59 Å), 8 Pd (4 at 3.22 and 4 at 3.25 Å) and 2 In at 3.59 Å [1 more P at 3.88 Å]", "Pd1 and Pd2": "4 P at 2.52 Å, 4 Pd at 2.96 Å and 4 La at 3.25 Å [PdP₄ tetrahedron]", "Pd3": "3 P (1 at 2.37 and 2 at 2.67 Å), 2 In at 2.67 Å and 4 La at 3.22 Å", "In": "4 Pd at 2.67 Å, 4 P at 2.96 Å and 4 La at 3.59 Å", "P1": "4 Pd at 2.67 Å, 4 In at 2.96 Å and 4 La at 3.59 Å [distorted PPd₄In₄La₄ cuboctahedron]", "P2": "5 Pd (1 at 2.37 and 4 at 2.52 Å) and 4 La at 3.16 Å"}, "lowest_mixture_of_other_formulas": [{"formula": "La2Pd4P3", "space_group": "I-4m2", "share_of_atoms": 0.729, "formation_energy_eV_per_atom": -1.188, "structure_is_by_analogy": true}, {"formula": "Pd2In3", "space_group": "P-3m1", "share_of_atoms": 0.167, "formation_energy_eV_per_atom": -0.556, "structure_is_from": "the Materials Project"}, {"formula": "LaP", "space_group": "Fm-3m", "share_of_atoms": 0.076, "formation_energy_eV_per_atom": -1.823, "structure_is_from": "the Materials Project"}, {"formula": "PdP2", "space_group": "C2/c", "share_of_atoms": 0.029, "formation_energy_eV_per_atom": -0.497, "structure_is_from": "the Materials Project"}], "energy_above_that_mixture_meV_per_atom": 118}, "structure": {"cell": {"a": 4.19, "c": 10.819}, "sites": [["La", "2g", 0, 0.5, 0.2302], ["Pd", "1a", 0, 0, 0], ["Pd", "1b", 0.5, 0.5, 0], ["Pd", "2g", 0, 0.5, 0.6525], ["In", "1c", 0.5, 0.5, 0.5], ["P", "1d", 0, 0, 0.5], ["P", "2g", 0, 0.5, 0.8714]], "relaxed_in": "r²SCAN", "before_relaxation": {"source": "a calculated one from the Alexandria database", "space_group": "P-4m2", "cell": {"a": 4.198, "c": 10.894}, "sites": [["La", "2g", 0, 0.5, 0.2293], ["Pd", "1a", 0, 0, 0], ["Pd", "1b", 0.5, 0.5, 0], ["Pd", "2g", 0, 0.5, 0.6535], ["In", "1c", 0.5, 0.5, 0.5], ["P", "1d", 0, 0, 0.5], ["P", "2g", 0, 0.5, 0.8712]]}}, "notes_on_the_results": {"notes": ["Through its 6 P, La shares faces with 2 La, edges with 2 La, 9 Pd and 2 In, and corners with 8 La (La–P–La 131 to 139°), 10 Pd and 4 In. Through their 4 P, Pd1 and Pd2 each share edges with 4 La and 4 Pd, and corners with 8 La and 8 Pd (Pd–P–Pd 113 to 124°). Through its 3 P, Pd3 shares edges with 5 La and 2 In, and corners with 2 La, 10 Pd (Pd–P–Pd 104 to 124°) and 4 In. Through its 4 P, In shares edges with 4 La, 4 Pd and 4 In, and corners with 8 La, 8 Pd and 4 In (In–P–In 180°).", "The formation energy is relative to double hcp La, fcc Pd (ferromagnetic in r²SCAN, unlike the real metal; the moments lower that metal by about 10 meV per Pd atom), tetragonal In and black P (measured enthalpies usually start from red P or else from white P, which lies higher).", "No lower state came from starting with parallel or opposed spins.", "Its electrons could fill whole bands, but these overlap the next by at least 1.18 eV."]}, "run_times": {"relaxation_and_ground_state": ["The learned potential PET-MAD, first guess at the structure, which DFT may not use (10 atoms): 11 s on 4 vCPUs (AMD EPYC).", "r²SCAN single point, 9 runs (10 atoms): from 11 s (216 k-points, light settings) to 24 s (196 k-points, spin-polarised, light settings) on 4 vCPUs (Intel Xeon), summing to 2.6 min.", "r²SCAN single point, 3 runs (20 atoms, spin-polarised, light settings): from 19 s (98 k-points) to 24 s (128 k-points) on 16 vCPUs, summing to 66 s.", "r²SCAN relaxation (10 atoms, 196 k-points, 5 steps): 28 s on 4 vCPUs (Intel Xeon).", "r²SCAN single point with band energies (10 atoms, 256 k-points, bands at 115 k-points): 9 s on 16 vCPUs (AMD EPYC).", "Together these used 33 vCPU-minutes."]}}